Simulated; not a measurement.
{"formula": "BaIn2Sn4", "space_group": "Cmmm", "property": "electric field gradients and quadrupole couplings", "method": {"name": "r²SCAN", "program": "dft", "known_error": "In our tests on 74 crystals, 83 quadrupole couplings of various elements lay typically 10% from the measured ones, and within 25% four times in five, though small ones can be far off."}, "notes": ["The gradients are for atoms at rest. Vzz is the tensor's principal value of largest size. A coupling is the size of eQVzz/h, for the isotope's tabulated quadrupole moment Q (Stone, IAEA, INDC(NDS)-0833, 2021). A site's number counts its element's sites in the structure's order.", "Spin–orbit coupling is left out, which can move the gradients at and beside In and Sn. In our tests it moved some heavy elements' by next to nothing, and Bi's in Bi₂Se₃ by over half.", "The remaining notes are on the crystal's structure and ground state.", "r²SCAN puts grey tin, the reference for Sn, about 0.1 eV per atom too far below white tin, the metal (against the real difference in Mehl et al., arXiv:2010.07168). So a metal's formation energy can be about 0.1 eV too high for each Sn atom, as our fit to measured intermetallics also finds, with a wide scatter. That changes its energy above the hull only where elemental Sn is a competing phase."], "caution": "Some of these results are doubtful; see the notes after them.", "structure": {"cell": {"a": 5.74, "b": 13.817, "c": 5.441}, "sites": [["Ba", "2a", 0, 0, 0], ["In", "4j", 0, 0.3957, 0.5], ["Sn", "4i", 0, 0.2849, 0], ["Sn", "4j", 0, 0.1741, 0.5]], "relaxed_in": "r²SCAN", "starting_structure": "a calculated one from the Alexandria database"}, "values": {"sites": {"Ba": {"Vzz_1e21_V_per_m2": 5.38, "asymmetry": 0.28, "isotope": "137Ba", "quadrupole_coupling_size_MHz": 30.7, "highest_NQR_line_MHz": 15.6}, "In": {"Vzz_1e21_V_per_m2": 5.72, "asymmetry": 0.2, "Vzz_axis": "along c", "isotope": "115In", "quadrupole_coupling_size_MHz": 107, "highest_NQR_line_MHz": 17.7}, "Sn1": {"Vzz_1e21_V_per_m2": 5.88, "asymmetry": 1.0}, "Sn2": {"Vzz_1e21_V_per_m2": 4.62, "asymmetry": 0.17}}}, "ground_state": {"method": "r²SCAN", "program": "dft", "energy_above_hull_meV_per_atom": 104, "magnetic_order": "none"}, "notes_on_the_results": {"notes": ["By Löwdin's projections, In's p orbital along the axis of Vzz holds 0.65 electrons, and the two across it 0.69 each on average. These counts move charge from anions to cations, so they compare only between sites with like neighbours, and to about 0.03 electron. In our tests an imbalance of under 0.2 electron followed the gradient poorly.", "At Ba, Sn1 and Sn2, a coarser mesh of k-points may change the gradient by up to a quarter, or by 0.04 × 10²¹ V/m² where it is small.", "Where the asymmetry is near 1, Vzz's sign and axis say little."]}, "run_times": {"this_property": ["r²SCAN single point with electric field gradients, 2 runs (7 atoms): 13 s (864 k-points) and 22 s (1,872 k-points) on 16 vCPUs (AMD EPYC).", "r²SCAN single point (7 atoms, 400 k-points): 32 s on 4 vCPUs (AMD EPYC).", "Together these used 11 vCPU-minutes."]}}